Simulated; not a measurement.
{"formula": "Sr2NbN3", "space_group": "Cmc2_1", "property": "refractive index and optical absorption", "method": {"name": "r²SCAN by independent particles, moved to HSE06's gap, without excitons, local fields, phonons or spin–orbit coupling", "program": "dft", "known_error": "In our tests on 54 crystals with direct gaps over 1.2 eV, it missed the refractive index measured below the gap by 3% on average, while Abbe numbers were about a quarter too high, and absorption near the edge was often only half the measured."}, "notes": ["The onsets share the error of HSE06's gap. In our tests on 150 semiconductors to which it gave 1 to 4 eV, HSE06 missed the measured gap by 0.3 eV on average, and was up to about 1 eV too narrow in ionic ones.", "Coordinates of k are in the reciprocal axes of the conventional cell.", "The remaining notes are on the crystal's structure and ground state.", "The gap in r²SCAN is typically 20 to 30% too narrow, by our tests."], "caution": "The crystal's structure or ground state is in some doubt; see the notes after the results.", "values": {"refractive_index_at_long_wavelengths": 2.28, "electronic_permittivity": 5.21, "refractive_index_at_589_nm": 2.39, "refractive_index_at_589_nm_by_polarisation": {"along a": 2.45, "along b": 2.38, "along c": 2.35}, "birefringence_at_long_wavelengths": 0.088, "birefringence_at_589_nm": 0.098, "abbe_number": 15, "onset_of_direct_absorption_at_1_per_μm_eV": 3.67, "onset_above_band_gap_eV": 0.26, "onset_of_direct_absorption_at_10_per_μm_eV": 4.05, "direct_absorption_at_589_nm_per_μm": 0, "efficiency_of_an_ideal_solar_cell_0.5_μm_thick_by_direct_absorption_percent": 0.7}, "structure": {"cell": {"a": 11.788, "b": 6.886, "c": 5.557}, "sites": [["Sr", "8b", 0.1611, 0.1704, 0], ["Nb", "4a", 0, 0.3446, 0.5278], ["N", "4a", 0, 0.3911, 0.8766], ["N", "8b", 0.1365, 0.1977, 0.4704]], "relaxed_in": "r²SCAN", "starting_structure": "a guess, made by putting other elements into a known structure and scaling its cell"}, "ground_state": {"method": "r²SCAN", "program": "dft", "energy_above_hull_meV_per_atom": 0, "magnetic_order": "none"}, "notes_on_the_results": {"notes": ["Every transition is moved up by 0.68 eV, which makes the least direct gap 3.55 eV, as in HSE06. The band gap in HSE06 is 3.41 eV, and without phonons nothing is absorbed between the two.", "The transition across r²SCAN's least direct gap, at a point near k = (1, 0.09, 0), is weak: its Kane energy 2|p|²/m is 0.05 eV, as a mean over polarisations (0.14 along a, 0.00 along b and 0.00 along c). The first transition at that point whose mean Kane energy is 1 eV or more lies 1.03 eV higher.", "Some polarisation reaches 1 per μm at 3.63 eV, and at 3.75 eV all of them do, a spread of 0.13 eV. By axis, it is first reached at 3.63 eV along a, 3.75 eV along b and 3.75 eV along c.", "Up to 11 eV, the mean ε₂, smoothed, has peaks of 8.3 at 5.2 eV and 6.4 at 7.3 eV.", "The remaining notes are on the crystal's structure and ground state.", "The crystal's relaxation moved far from the starting structure."]}, "run_times": {"this_property": ["HSE06 single point with band energies (12 atoms, 48 k-points, bands at 3 k-points): 35 s on 16 vCPUs (AMD EPYC).", "r²SCAN single point with independent-particle optics, 2 runs (12 atoms, 80 k-points): 31 s (1 k-point for the optics, 52 empty bands) and 3.0 min (75 empty bands) on 4 vCPUs (AMD EPYC).", "Together these used 24 vCPU-minutes."]}}